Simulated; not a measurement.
{"series": "Al(N(CH3)2)I* → AlI* + N(CH3)2*, on the clean faces of conductors", "what_changes": "the face", "about": "These values are gathered from the members' own records, and the series may have further members that aren't given here. A pair of members is compared in the methods that have both. The methods disagree on it if two put it in opposite orders, each by more than any stated margin, and it's otherwise too close to tell if one is within that margin. Signs are counted likewise. A percentage is null where the mean size is within the margin. Agreement between methods doesn't show that they're right.", "quantities": [{"quantity": "the reaction's energy, in eV", "methods_and_checks": ["Plane-wave PAW DFT. rev-vdW-DF2 made the structures and vibrations, from starts that learned potentials proposed, and r²SCAN+rVV10, optB88-vdW and RPBE are single points on those structures. optB88-vdW is close kin to rev-vdW-DF2, so their agreement shows little, and RPBE has no dispersion, so it binds large fragments too weakly. A star marks what is adsorbed. Each fragment is alone in its cell on a clean face, where a film that grows is crowded and rough. Energies are electronic, with no zero-point energy unless they say so. Against 9 binding energies of H, O and small molecules on Ru, Rh and Ir, derived from measurements, the mean absolute error was 0.33 eV (29% of the mean size) in rev-vdW-DF2, 0.49 (43%) in r²SCAN+rVV10, 0.33 (29%) in optB88-vdW and 0.29 (25%) in RPBE. In rev-vdW-DF2, all of them were too strong. RPBE's error is mostly that of NH₃ and two alkanes, which it binds too weakly or not at all. In rev-vdW-DF2, 7 differences between them of over 0.2 eV (0.61 on average) were 25% off, and 100% had the right sign. So rev-vdW-DF2 missed our pass mark (0.2 eV and 25%, with differences under 50% off and 85% right in sign). Trends between faces are barely tested. No measured case had a halogen, a precursor or a large ligand, or was on Mo or a compound. In all 26 whole reactions that were checked against tabulated enthalpies (of metal halides, carbonyls and RuO₄), all four methods put the way from the gaseous precursor to the film too far uphill, by a mean 1.6 to 1.9 eV a molecule (47% to 57% of the mean size). Their spread doesn't show this error, and how it's shared among the steps is unknown."], "members": [{"member": "Al₃Sc(111)", "rev-vdW-DF2": 0.38, "r²SCAN+rVV10": 0.3, "optB88-vdW": 0.41, "RPBE": 0.27}, {"member": "Al₃Ta(110)", "note": "AlI* moves an atom of the slab by 0.86 Å, so it doesn't simply lie on the face as that was cut.", "rev-vdW-DF2": 0.61, "r²SCAN+rVV10": 0.78, "optB88-vdW": 0.6, "RPBE": 0.59}, {"member": "Al₃Ti(110)", "rev-vdW-DF2": 0.47, "r²SCAN+rVV10": 0.49, "optB88-vdW": 0.47, "RPBE": 0.37}, {"member": "D0₂₃-ZrAl₃(110)", "rev-vdW-DF2": 0.17, "r²SCAN+rVV10": 0.11, "optB88-vdW": 0.19, "RPBE": 0.06}, {"member": "γ-TiAl(110)", "rev-vdW-DF2": 0.43, "r²SCAN+rVV10": 0.48, "optB88-vdW": 0.44, "RPBE": 0.41}, {"member": "η₂-CuAl(001)", "rev-vdW-DF2": 0.5, "r²SCAN+rVV10": 0.75, "optB88-vdW": 0.48, "RPBE": 0.52}, {"member": "θ-CuAl₂(001)", "rev-vdW-DF2": 0.59, "r²SCAN+rVV10": 0.58, "optB88-vdW": 0.73, "RPBE": 0.65}, {"member": "θ-CuAl₂(101)", "rev-vdW-DF2": 0.18, "r²SCAN+rVV10": 0.11, "optB88-vdW": 0.24, "RPBE": 0.04}]}, {"quantity": "the barrier, as the rise from the reactants to the highest of them, the top and the products, in eV"}]}